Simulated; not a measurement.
{"formula": "TaPt9In2", "space_group": "P4/mmm", "property": "plasma frequency and Fermi velocity", "method": {"name": "r²SCAN", "program": "The DFT code and BoltzTraP2 26.3.1", "known_error": "In our tests on 28 metals, its plasma frequencies missed the measured ones by 13% in the median and were mostly too high, most of all in the magnets Fe and FeSn, at 1.7 and 2.6 times the measured."}, "notes": ["BoltzTraP2 interpolated the bands from 1734 irreducible k-points. The sums over the Fermi surface are at 300 K, without spin–orbit coupling. The plasma frequency is Drude's, unscreened. All electrons are taken to have one mean free path λ, which isn't calculated. Correlations that make electrons heavier are left out."], "values": {"plasma_frequency_eV": 2.78, "rms_fermi_velocity_1e5_m_per_s": 3.53, "resistivity_times_mean_free_path_1e-16_ohm_m2": 24.8, "lowest_plasma_frequency_eV": 2.74, "highest_plasma_frequency_eV": 2.81, "resistivity_times_mean_free_path_along_best_axis_1e-16_ohm_m2": 24.2, "resistivity_times_mean_free_path_along_worst_axis_1e-16_ohm_m2": 26.1}, "structure": {"cell": {"a": 4.004, "c": 11.969}, "sites": [["Ta", "1a", 0, 0, 0], ["Pt", "1c", 0.5, 0.5, 0], ["Pt", "2e", 0, 0.5, 0.5], ["Pt", "2h", 0.5, 0.5, 0.3295], ["Pt", "4i", 0, 0.5, 0.158], ["In", "2g", 0, 0, 0.335]], "relaxed_in": "r²SCAN", "starting_structure": "a calculated one from the Alexandria database"}, "ground_state": {"method": "r²SCAN", "program": "dft", "energy_above_hull_meV_per_atom": 0, "magnetic_order": "none"}, "notes_on_the_results": {"notes": ["The plasma frequency is 2.81 eV in the ab plane and 2.74 along c, with a root mean square of 2.78. On their own k-mesh, these sums have 0.38 states per eV and atom at the Fermi level.", "The resistivity times λ is 24.2 × 10⁻¹⁶ Ω m² in the ab plane and 26.1 along c, with a harmonic mean of 24.8."]}, "run_times": {"this_property": ["r²SCAN single point with band energies (12 atoms, 256 k-points, bands at 50 k-points): 23 s on 4 vCPUs (AMD EPYC).", "r²SCAN single point with band energies, 9 runs (12 atoms, 256 k-points): from 11 s (bands at 115 k-points) to 35 s (bands at 867 k-points) on 16 vCPUs (AMD EPYC), summing to 3.6 min.", "BoltzTraP2, band interpolation and Boltzmann transport, 5 runs (12 atoms, 9 bands): from 4 s (50 irreducible k-points) to 23 s (1,734 irreducible k-points) on 4 vCPUs, summing to 40 s.", "Together these used 63 vCPU-minutes."]}}